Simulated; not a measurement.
{"material": "amorphous Ti₀.₆Y₀.₄O₁.₈ on GaN", "family": "amorphous insulators on GaN and silicon carbide", "design": {"channel": "GaN", "host": "Ti", "guest": "Y", "share": 0.4, "nitrogen": 0}, "what": "one periodic stack of amorphous Ti₀.₆Y₀.₄O₁.₈ and GaN(0001), with two interfaces", "formula": "Ga120Ti24Y16H18N120O81", "method": "Quenched from the melt with the learned potential PET-MAD, and partly relaxed in r²SCAN with the channel's inner planes held. The barriers use this stack's line-up, HSE06 edges for the channel, and dielectric-dependent PBE0 edges for the vibrating glass. The channel is two mirrored halves, whose backs are capped with hydrogen and face each other across a gap.", "check_against_measurements": {"summary": "Barriers for holes were compared with 18 photoemission values from three groups, mostly of simple oxides on GaN. A change of insulator within one group's values was 0.63 eV off, against 1.03 eV for predicting no change, but among the metal oxides alone it was hardly better than predicting no change. Barriers for electrons failed the same check (1.6 eV off, no better than no change), and oxynitrides, the interface's own dipole and the other properties are unchecked.", "properties": {"barrier for holes": {"bar": "missed, with an error in a change of 0.63 eV, where 0.5 was allowed and predicting no change gives 1.03", "least_change_taken_as_resolved": "0.65 eV"}}, "failed": {"barrier for electrons": "an error in a change of 1.63 eV, against a bar of 0.50 and 1.60 for predicting no change"}}, "known_limit": "Against 12 measured cases on GaN and SiC, ten of this method's conduction edges were within about 0.8 eV, as often high as low. MgO's was about 3 eV too low, and that of an oxide of Al and Ti 1.5 eV too high. So a change in the barrier for electrons between insulators was no better than predicting none.", "caveats": ["By our own rule, a cell is partly crystallised if its cations' strongest Bragg peak is over half a perfect crystal's. Glassy ones have 0.15 to 0.4 of it, and some lie between.", "The hybrid's gaps of these glasses can miss those of real films by about 2 eV either way. Silica's is 9.9 eV against a measured 8.9 (Afanas'ev and Stesmans, 2000), and MgO's barriers on GaN are 2.3 eV for holes and 0.1 for electrons, against a measured 1.2 and 2.8 (Supardan and colleagues, 2019)."], "against_photoemission": "This very pair wasn't compared. In the check's TiO₂ on GaN, the insulator's conduction edge over the channel's valence edge is 0.53 eV above one group's measured value, and the barrier for holes is 0.34 eV above one group's measured value. This design may miss by another amount.", "quench_ps": 13.8, "partly_crystallised": false, "strongest_bragg_peak_of_the_cations": 0.288, "barriers_ev": {"electrons": 0.905, "holes": 1.029}, "r2scan_gap_at_one_k_point_ev": 2.281, "largest_force_left_ev_angstrom": 0.095, "structure_from_learned_potential": {"lattice_angstrom": [[9.567, 5.524, 0.0], [-9.567, 5.524, 0.0], [0.0, 0.0, 45.437]], "sites_fractional": [["Ga", 0.0047, 0.5003, 0.6176], ["Ga", 0.1701, 0.8327, 0.6186], ["Ga", 0.0092, 0.0025, 0.6166], ["Ga", 0.1694, 0.333, 0.6188], ["Ga", 0.335, 0.6679, 0.619], ["Ga", 0.339, 0.1723, 0.6192], ["Ga", 0.506, 0.5012, 0.6175], ["Ga", 0.6702, 0.8348, 0.6157], ["Ga", 0.5042, 0.0035, 0.6172], ["Ga", 0.6708, 0.337, 0.616], ["Ga", 0.84, 0.6679, 0.6158], ["Ga", 0.8377, 0.1727, 0.6157], ["N", 0.1706, 0.6678, 0.6035], ["N", 0.3353, 0.0019, 0.605], ["N", 0.1735, 0.1695, 0.6032], ["N", 0.3385, 0.503, 0.6049], ["N", 0.5014, 0.8347, 0.6037], ["N", 0.5042, 0.336, 0.6027], ["N", 0.6721, 0.6682, 0.6027], ["N", 0.8394, 0.0031, 0.6042], ["N", 0.6678, 0.1685, 0.6022], ["N", 0.8388, 0.5012, 0.6028], ["N", 0.0055, 0.8334, 0.6025], ["N", 0.0056, 0.3371, 0.6024], ["Ga", 0.1671, 0.6669, 0.5607], ["Ga", 0.3331, 0.0005, 0.5612], ["Ga", 0.1683, 0.1677, 0.5607], ["Ga", 0.3338, 0.5003, 0.5613], ["Ga", 0.4993, 0.8332, 0.5606], ["Ga", 0.5001, 0.3334, 0.5603], ["Ga", 0.6671, 0.6661, 0.5601], ["Ga", 0.8346, 0.0006, 0.5604], ["Ga", 0.6665, 0.1669, 0.5598], ["Ga", 0.8343, 0.4999, 0.5601], ["Ga", 0.0011, 0.8332, 0.5601], ["Ga", 0.0013, 0.3344, 0.5602], ["N", 0.0, 0.5, 0.5463], ["N", 0.1667, 0.8333, 0.5463], ["N", 0.0, 0.0, 0.5463], ["N", 0.1667, 0.3333, 0.5463], ["N", 0.3333, 0.6667, 0.5463], ["N", 0.3333, 0.1667, 0.5463], ["N", 0.5, 0.5, 0.5463], ["N", 0.6667, 0.8333, 0.5463], ["N", 0.5, 0.0, 0.5463], ["N", 0.6667, 0.3333, 0.5463], ["N", 0.8333, 0.6667, 0.5463], ["N", 0.8333, 0.1667, 0.5463], ["Ga", 0.0, 0.5, 0.5032], ["Ga", 0.1667, 0.8333, 0.5032], ["Ga", 0.0, 0.0, 0.5032], ["Ga", 0.1667, 0.3333, 0.5032], ["Ga", 0.3333, 0.6667, 0.5032], ["Ga", 0.3333, 0.1667, 0.5032], ["Ga", 0.5, 0.5, 0.5032], ["Ga", 0.6667, 0.8333, 0.5032], ["Ga", 0.5, 0.0, 0.5032], ["Ga", 0.6667, 0.3333, 0.5032], ["Ga", 0.8333, 0.6667, 0.5032], ["Ga", 0.8333, 0.1667, 0.5032], ["N", 0.1667, 0.6667, 0.4891], ["N", 0.3333, 1.0, 0.4891], ["N", 0.1667, 0.1667, 0.4891], ["N", 0.3333, 0.5, 0.4891], ["N", 0.5, 0.8333, 0.4891], ["N", 0.5, 0.3333, 0.4891], ["N", 0.6667, 0.6667, 0.4891], ["N", 0.8333, 1.0, 0.4891], ["N", 0.6667, 0.1667, 0.4891], ["N", 0.8333, 0.5, 0.4891], ["N", 0.0, 0.8333, 0.4891], ["N", 1.0, 0.3333, 0.4891], ["Ga", 0.1667, 0.6667, 0.446], ["Ga", 0.3333, 1.0, 0.446], ["Ga", 0.1667, 0.1667, 0.446], ["Ga", 0.3333, 0.5, 0.446], ["Ga", 0.5, 0.8333, 0.446], ["Ga", 0.5, 0.3333, 0.446], ["Ga", 0.6667, 0.6667, 0.446], ["Ga", 0.8333, 1.0, 0.446], ["Ga", 0.6667, 0.1667, 0.446], ["Ga", 0.8333, 0.5, 0.446], ["Ga", 0.0, 0.8333, 0.446], ["Ga", 1.0, 0.3333, 0.446], ["N", 0.0, 0.5, 0.4319], ["N", 0.1667, 0.8333, 0.4319], ["N", 0.0, 0.0, 0.4319], ["N", 0.1667, 0.3333, 0.4319], ["N", 0.3333, 0.6667, 0.4319], ["N", 0.3333, 0.1667, 0.4319], ["N", 0.5, 0.5, 0.4319], ["N", 0.6667, 0.8333, 0.4319], ["N", 0.5, 0.0, 0.4319], ["N", 0.6667, 0.3333, 0.4319], ["N", 0.8333, 0.6667, 0.4319], ["N", 0.8333, 0.1667, 0.4319], ["Ga", 0.0, 0.5, 0.3889], ["Ga", 0.1667, 0.8333, 0.3889], ["Ga", 0.0, 0.0, 0.3889], ["Ga", 0.1667, 0.3333, 0.3889], ["Ga", 0.3333, 0.6667, 0.3889], ["Ga", 0.3333, 0.1667, 0.3889], ["Ga", 0.5, 0.5, 0.3889], ["Ga", 0.6667, 0.8333, 0.3889], ["Ga", 0.5, 0.0, 0.3889], ["Ga", 0.6667, 0.3333, 0.3889], ["Ga", 0.8333, 0.6667, 0.3889], ["Ga", 0.8333, 0.1667, 0.3889], ["N", 0.1667, 0.6667, 0.3748], ["N", 0.3333, 1.0, 0.3748], ["N", 0.1667, 0.1667, 0.3748], ["N", 0.3333, 0.5, 0.3748], ["N", 0.5, 0.8333, 0.3748], ["N", 0.5, 0.3333, 0.3748], ["N", 0.6667, 0.6667, 0.3748], ["N", 0.8333, 1.0, 0.3748], ["N", 0.6667, 0.1667, 0.3748], ["N", 0.8333, 0.5, 0.3748], ["N", 0.0, 0.8333, 0.3748], ["N", 1.0, 0.3333, 0.3748], ["H", 0.3333, 1.0, 0.3523], ["H", 0.1667, 0.1667, 0.3523], ["H", 0.3333, 0.5, 0.3523], ["H", 0.5, 0.8333, 0.3523], ["H", 0.6667, 0.6667, 0.3523], ["H", 0.6667, 0.1667, 0.3523], ["H", 0.8333, 0.5, 0.3523], ["H", 0.0, 0.8333, 0.3523], ["H", 1.0, 0.3333, 0.3523], ["Ga", 0.9974, 0.5061, 0.0011], ["Ga", 0.1676, 0.8346, 0.9998], ["Ga", 0.9994, 0.9992, 0.0072], ["Ga", 0.1577, 0.329, 0.9977], ["Ga", 0.3261, 0.6609, 0.0003], ["Ga", 0.3336, 0.1654, 0.9989], ["Ga", 0.4928, 0.4944, 0.9986], ["Ga", 0.6621, 0.8336, 0.9999], ["Ga", 0.4999, 0.0006, 0.999], ["Ga", 0.6632, 0.3335, 0.0008], ["Ga", 0.8287, 0.666, 0.9979], ["Ga", 0.8335, 0.1709, 0.0016], ["N", 0.1644, 0.6686, 0.0149], ["N", 0.3341, 0.0005, 0.0139], ["N", 0.1664, 0.1672, 0.0138], ["N", 0.3261, 0.4927, 0.0134], ["N", 0.4939, 0.8306, 0.0135], ["N", 0.4963, 0.3312, 0.0143], ["N", 0.6612, 0.666, 0.0127], ["N", 0.8325, 0.0013, 0.0143], ["N", 0.6647, 0.1661, 0.0145], ["N", 0.8286, 0.5024, 0.0148], ["N", 0.9969, 0.8307, 0.014], ["N", 0.9996, 0.3378, 0.014], ["Ga", 0.1667, 0.6669, 0.0574], ["Ga", 0.334, 0.0003, 0.0567], ["Ga", 0.1689, 0.1689, 0.0575], ["Ga", 0.3327, 0.4988, 0.0565], ["Ga", 0.4986, 0.833, 0.0568], ["Ga", 0.4997, 0.3333, 0.0569], ["Ga", 0.6659, 0.666, 0.0562], ["Ga", 0.8318, 1.0, 0.0581], ["Ga", 0.6657, 0.1666, 0.0573], ["Ga", 0.8326, 0.5004, 0.0572], ["Ga", 0.9996, 0.8308, 0.0576], ["Ga", 0.001, 0.3346, 0.0571], ["N", 0.0, 0.5, 0.0712], ["N", 0.1667, 0.8333, 0.0712], ["N", 0.0, 0.0, 0.0712], ["N", 0.1667, 0.3333, 0.0712], ["N", 0.3333, 0.6667, 0.0712], ["N", 0.3333, 0.1667, 0.0712], ["N", 0.5, 0.5, 0.0712], ["N", 0.6667, 0.8333, 0.0712], ["N", 0.5, 0.0, 0.0712], ["N", 0.6667, 0.3333, 0.0712], ["N", 0.8333, 0.6667, 0.0712], ["N", 0.8333, 0.1667, 0.0712], ["Ga", 0.0, 0.5, 0.1143], ["Ga", 0.1667, 0.8333, 0.1143], ["Ga", 0.0, 0.0, 0.1143], ["Ga", 0.1667, 0.3333, 0.1143], ["Ga", 0.3333, 0.6667, 0.1143], ["Ga", 0.3333, 0.1667, 0.1143], ["Ga", 0.5, 0.5, 0.1143], ["Ga", 0.6667, 0.8333, 0.1143], ["Ga", 0.5, 0.0, 0.1143], ["Ga", 0.6667, 0.3333, 0.1143], ["Ga", 0.8333, 0.6667, 0.1143], ["Ga", 0.8333, 0.1667, 0.1143], ["N", 0.1667, 0.6667, 0.1284], ["N", 0.3333, 1.0, 0.1284], ["N", 0.1667, 0.1667, 0.1284], ["N", 0.3333, 0.5, 0.1284], ["N", 0.5, 0.8333, 0.1284], ["N", 0.5, 0.3333, 0.1284], ["N", 0.6667, 0.6667, 0.1284], ["N", 0.8333, 1.0, 0.1284], ["N", 0.6667, 0.1667, 0.1284], ["N", 0.8333, 0.5, 0.1284], ["N", 0.0, 0.8333, 0.1284], ["N", 1.0, 0.3333, 0.1284], ["Ga", 0.1667, 0.6667, 0.1715], ["Ga", 0.3333, 1.0, 0.1715], ["Ga", 0.1667, 0.1667, 0.1715], ["Ga", 0.3333, 0.5, 0.1715], ["Ga", 0.5, 0.8333, 0.1715], ["Ga", 0.5, 0.3333, 0.1715], ["Ga", 0.6667, 0.6667, 0.1715], ["Ga", 0.8333, 1.0, 0.1715], ["Ga", 0.6667, 0.1667, 0.1715], ["Ga", 0.8333, 0.5, 0.1715], ["Ga", 0.0, 0.8333, 0.1715], ["Ga", 1.0, 0.3333, 0.1715], ["N", 0.0, 0.5, 0.1856], ["N", 0.1667, 0.8333, 0.1856], ["N", 0.0, 0.0, 0.1856], ["N", 0.1667, 0.3333, 0.1856], ["N", 0.3333, 0.6667, 0.1856], ["N", 0.3333, 0.1667, 0.1856], ["N", 0.5, 0.5, 0.1856], ["N", 0.6667, 0.8333, 0.1856], ["N", 0.5, 0.0, 0.1856], ["N", 0.6667, 0.3333, 0.1856], ["N", 0.8333, 0.6667, 0.1856], ["N", 0.8333, 0.1667, 0.1856], ["Ga", 0.0, 0.5, 0.2286], ["Ga", 0.1667, 0.8333, 0.2286], ["Ga", 0.0, 0.0, 0.2286], ["Ga", 0.1667, 0.3333, 0.2286], ["Ga", 0.3333, 0.6667, 0.2286], ["Ga", 0.3333, 0.1667, 0.2286], ["Ga", 0.5, 0.5, 0.2286], ["Ga", 0.6667, 0.8333, 0.2286], ["Ga", 0.5, 0.0, 0.2286], ["Ga", 0.6667, 0.3333, 0.2286], ["Ga", 0.8333, 0.6667, 0.2286], ["Ga", 0.8333, 0.1667, 0.2286], ["N", 0.1667, 0.6667, 0.2427], ["N", 0.3333, 1.0, 0.2427], ["N", 0.1667, 0.1667, 0.2427], ["N", 0.3333, 0.5, 0.2427], ["N", 0.5, 0.8333, 0.2427], ["N", 0.5, 0.3333, 0.2427], ["N", 0.6667, 0.6667, 0.2427], ["N", 0.8333, 1.0, 0.2427], ["N", 0.6667, 0.1667, 0.2427], ["N", 0.8333, 0.5, 0.2427], ["N", 0.0, 0.8333, 0.2427], ["N", 1.0, 0.3333, 0.2427], ["H", 0.3333, 1.0, 0.2652], ["H", 0.1667, 0.1667, 0.2652], ["H", 0.3333, 0.5, 0.2652], ["H", 0.5, 0.8333, 0.2652], ["H", 0.6667, 0.6667, 0.2652], ["H", 0.6667, 0.1667, 0.2652], ["H", 0.8333, 0.5, 0.2652], ["H", 0.0, 0.8333, 0.2652], ["H", 1.0, 0.3333, 0.2652], ["O", 0.4773, 0.4678, 0.9587], ["Ti", 0.2298, 0.5752, 0.9248], ["O", 0.0066, 0.6617, 0.7021], ["O", 0.8555, 0.8327, 0.6959], ["O", 0.7024, 0.5135, 0.7049], ["O", 0.0264, 0.1717, 0.8185], ["O", 0.9747, 0.5202, 0.9611], ["O", 0.8316, 0.1874, 0.9608], ["O", 0.1348, 0.7384, 0.8212], ["O", 0.7651, 0.5254, 0.8526], ["O", 0.5435, 0.5078, 0.6581], ["O", 0.6555, 0.6926, 0.8412], ["Y", 0.2484, 0.9794, 0.8145], ["Ti", 0.9755, 0.2273, 0.9262], ["Y", 0.0048, 0.7042, 0.9286], ["O", 0.049, 0.9056, 0.911], ["O", 0.8284, 0.0222, 0.9154], ["O", 0.8129, 0.4887, 0.9126], ["Ti", 0.081, 0.476, 0.7516], ["Ti", 0.3747, 0.8308, 0.7576], ["O", 0.5241, 0.1729, 0.7658], ["Ti", 0.2161, 0.7471, 0.8707], ["O", 0.4281, 0.1595, 0.8331], ["Y", 0.3019, 0.3041, 0.9295], ["O", 0.5171, 0.0198, 0.9577], ["O", 0.2379, 0.7495, 0.9118], ["Ti", 0.7127, 0.8821, 0.8847], ["Y", 0.8511, 0.2228, 0.8106], ["Ti", 0.0362, 0.8545, 0.6803], ["O", 0.5501, 0.207, 0.7052], ["Y", 0.6569, 0.6273, 0.7454], ["O", 0.9552, 0.4414, 0.8367], ["Ti", 0.6782, 0.5732, 0.8164], ["O", 0.1206, 0.0114, 0.8469], ["O", 0.3519, 0.9179, 0.8569], ["O", 0.5045, 0.3989, 0.8936], ["O", 0.5701, 0.8491, 0.854], ["O", 0.3389, 0.5148, 0.9104], ["O", 0.3125, 0.192, 0.7838], ["Y", 0.5107, 0.8426, 0.69], ["O", 0.6493, 0.8033, 0.6559], ["O", 0.162, 0.8108, 0.66], ["O", 0.8294, 0.6804, 0.9576], ["O", 0.0523, 0.42, 0.9189], ["Ti", 0.8569, 0.5144, 0.6832], ["O", 0.1158, 0.2741, 0.9579], ["O", 0.4027, 0.328, 0.7156], ["O", 0.4405, 0.8019, 0.7944], ["O", 0.947, 0.1069, 0.7249], ["O", 0.5187, 0.4119, 0.8259], ["Ti", 0.6677, 0.1807, 0.6771], ["Ti", 0.9579, 0.9888, 0.8221], ["O", 0.6728, 0.3446, 0.96], ["Ti", 0.9286, 0.9223, 0.7303], ["O", 0.5713, 0.6819, 0.7064], ["O", 0.0277, 0.686, 0.8752], ["Ti", 0.827, 0.3755, 0.9403], ["Ti", 0.5459, 0.0161, 0.868], ["O", 0.7164, 0.1298, 0.8515], ["O", 0.8484, 0.6671, 0.6573], ["O", 0.8325, 0.3523, 0.7023], ["Y", 0.4438, 0.5528, 0.866], ["Y", 0.7126, 0.3356, 0.7444], ["O", 0.3804, 0.212, 0.6584], ["Ti", 0.6776, 0.677, 0.6768], ["O", 0.6971, 0.2966, 0.812], ["Ti", 0.1743, 0.6577, 0.6855], ["O", 0.6226, 0.6767, 0.7891], ["Ti", 0.6027, 0.7991, 0.8139], ["Ti", 0.6795, 0.0202, 0.9393], ["O", 0.5763, 0.9462, 0.9031], ["Ti", 0.0678, 0.0288, 0.8853], ["Y", 0.3347, 0.9992, 0.9319], ["O", 0.8822, 0.7479, 0.7468], ["O", 0.1213, 0.3993, 0.7836], ["Y", 0.2287, 0.6024, 0.8119], ["O", 0.0896, 0.196, 0.9024], ["O", 0.5408, 0.9196, 0.7398], ["O", 0.1447, 0.312, 0.6574], ["O", 0.0078, 0.513, 0.6587], ["O", 0.6828, 0.3474, 0.6572], ["O", 0.632, 0.4495, 0.774], ["O", 0.113, 0.962, 0.7156], ["Ti", 0.9426, 0.6005, 0.8388], ["O", 0.2833, 0.1248, 0.8971], ["O", 0.1707, 0.8445, 0.96], ["Y", 0.7522, 0.3332, 0.8718], ["O", 0.884, 0.9459, 0.8642], ["O", 0.7967, 0.1915, 0.7628], ["O", 0.7072, 0.0639, 0.7014], ["O", 0.3263, 0.1565, 0.9586], ["O", 0.3214, 0.6834, 0.6601], ["O", 0.374, 0.5417, 0.8203], ["Y", 0.0313, 0.7303, 0.771], ["Y", 0.9963, 0.2756, 0.688], ["O", 0.2018, 0.6537, 0.7641], ["O", 0.0361, 0.9337, 0.7932], ["O", 0.6477, 0.7158, 0.9003], ["O", 0.8024, 0.24, 0.9116], ["O", 0.1256, 0.4851, 0.7121], ["O", 0.2575, 0.6174, 0.8622], ["O", 0.2937, 0.3116, 0.8573], ["O", 0.5382, 0.1658, 0.8851], ["O", 0.3034, 0.7738, 0.7131], ["O", 0.7709, 0.9581, 0.8091], ["Ti", 0.4064, 0.2434, 0.8685], ["O", 0.285, 0.6188, 0.9613], ["Y", 0.6502, 0.5501, 0.9287], ["Y", 0.3393, 0.1302, 0.7393], ["Ti", 0.5009, 0.3374, 0.684], ["O", 0.2753, 0.9187, 0.766], ["O", 0.9329, 0.4936, 0.7598], ["O", 0.8269, 0.2001, 0.6549], ["Y", 0.2577, 0.3192, 0.8098], ["Ti", 0.7553, 0.0436, 0.739], ["O", 0.045, 0.9789, 0.6551], ["Ti", 0.536, 0.2754, 0.7994], ["O", 0.8703, 0.6469, 0.8057], ["O", 0.531, 0.0189, 0.6581], ["O", 0.6672, 0.883, 0.9612], ["O", 0.756, 0.8836, 0.7479]]}, "structure_after_r2scan": {"lattice_angstrom": [[9.567, 5.524, 0.0], [-9.567, 5.524, 0.0], [0.0, 0.0, 45.437]], "sites_fractional": [["Ga", 0.0039, 0.4993, 0.6178], ["Ga", 0.1696, 0.8316, 0.6184], ["Ga", 0.0083, 0.0011, 0.6167], ["Ga", 0.1685, 0.3321, 0.6188], ["Ga", 0.3339, 0.667, 0.6192], ["Ga", 0.3384, 0.1713, 0.6191], ["Ga", 0.5051, 0.4999, 0.6176], ["Ga", 0.669, 0.8336, 0.6158], ["Ga", 0.5035, 0.0025, 0.6174], ["Ga", 0.67, 0.3361, 0.6161], ["Ga", 0.8392, 0.6672, 0.6159], ["Ga", 0.8367, 0.1716, 0.6159], ["N", 0.1698, 0.6667, 0.6036], ["N", 0.3349, 0.0011, 0.605], ["N", 0.1726, 0.1683, 0.6033], ["N", 0.3382, 0.5024, 0.6051], ["N", 0.5007, 0.8337, 0.6038], ["N", 0.5037, 0.3353, 0.6027], ["N", 0.6712, 0.6673, 0.6029], ["N", 0.8384, 0.0019, 0.6043], ["N", 0.6672, 0.1678, 0.6023], ["N", 0.8382, 0.5005, 0.603], ["N", 0.005, 0.8324, 0.6026], ["N", 0.0045, 0.3359, 0.6026], ["Ga", 0.167, 0.6667, 0.5608], ["Ga", 0.3332, 0.0004, 0.5613], ["Ga", 0.1681, 0.1675, 0.5607], ["Ga", 0.3338, 0.5004, 0.5614], ["Ga", 0.4992, 0.8331, 0.5606], ["Ga", 0.5001, 0.3334, 0.5603], ["Ga", 0.667, 0.6661, 0.5602], ["Ga", 0.8345, 0.0005, 0.5606], ["Ga", 0.6664, 0.1668, 0.56], ["Ga", 0.8343, 0.4999, 0.5602], ["Ga", 0.001, 0.8331, 0.5601], ["Ga", 0.0012, 0.3344, 0.5603], ["N", 0.0, 0.5, 0.5463], ["N", 0.1667, 0.8333, 0.5463], ["N", 0.0, 0.0, 0.5463], ["N", 0.1667, 0.3333, 0.5463], ["N", 0.3333, 0.6667, 0.5463], ["N", 0.3333, 0.1667, 0.5463], ["N", 0.5, 0.5, 0.5463], ["N", 0.6667, 0.8333, 0.5463], ["N", 0.5, 0.0, 0.5463], ["N", 0.6667, 0.3333, 0.5463], ["N", 0.8333, 0.6667, 0.5463], ["N", 0.8333, 0.1667, 0.5463], ["Ga", 0.0, 0.5, 0.5032], ["Ga", 0.1667, 0.8333, 0.5032], ["Ga", 0.0, 0.0, 0.5032], ["Ga", 0.1667, 0.3333, 0.5032], ["Ga", 0.3333, 0.6667, 0.5032], ["Ga", 0.3333, 0.1667, 0.5032], ["Ga", 0.5, 0.5, 0.5032], ["Ga", 0.6667, 0.8333, 0.5032], ["Ga", 0.5, 0.0, 0.5032], ["Ga", 0.6667, 0.3333, 0.5032], ["Ga", 0.8333, 0.6667, 0.5032], ["Ga", 0.8333, 0.1667, 0.5032], ["N", 0.1667, 0.6667, 0.4891], ["N", 0.3333, 1.0, 0.4891], ["N", 0.1667, 0.1667, 0.4891], ["N", 0.3333, 0.5, 0.4891], ["N", 0.5, 0.8333, 0.4891], ["N", 0.5, 0.3333, 0.4891], ["N", 0.6667, 0.6667, 0.4891], ["N", 0.8333, 1.0, 0.4891], ["N", 0.6667, 0.1667, 0.4891], ["N", 0.8333, 0.5, 0.4891], ["N", 0.0, 0.8333, 0.4891], ["N", 1.0, 0.3333, 0.4891], ["Ga", 0.1667, 0.6667, 0.446], ["Ga", 0.3333, 1.0, 0.446], ["Ga", 0.1667, 0.1667, 0.446], ["Ga", 0.3333, 0.5, 0.446], ["Ga", 0.5, 0.8333, 0.446], ["Ga", 0.5, 0.3333, 0.446], ["Ga", 0.6667, 0.6667, 0.446], ["Ga", 0.8333, 1.0, 0.446], ["Ga", 0.6667, 0.1667, 0.446], ["Ga", 0.8333, 0.5, 0.446], ["Ga", 0.0, 0.8333, 0.446], ["Ga", 1.0, 0.3333, 0.446], ["N", 0.0, 0.5, 0.4319], ["N", 0.1667, 0.8333, 0.4319], ["N", 0.0, 0.0, 0.4319], ["N", 0.1667, 0.3333, 0.4319], ["N", 0.3333, 0.6667, 0.4319], ["N", 0.3333, 0.1667, 0.4319], ["N", 0.5, 0.5, 0.4319], ["N", 0.6667, 0.8333, 0.4319], ["N", 0.5, 0.0, 0.4319], ["N", 0.6667, 0.3333, 0.4319], ["N", 0.8333, 0.6667, 0.4319], ["N", 0.8333, 0.1667, 0.4319], ["Ga", 0.0, 0.5, 0.3889], ["Ga", 0.1667, 0.8333, 0.3889], ["Ga", 0.0, 0.0, 0.3889], ["Ga", 0.1667, 0.3333, 0.3889], ["Ga", 0.3333, 0.6667, 0.3889], ["Ga", 0.3333, 0.1667, 0.3889], ["Ga", 0.5, 0.5, 0.3889], ["Ga", 0.6667, 0.8333, 0.3889], ["Ga", 0.5, 0.0, 0.3889], ["Ga", 0.6667, 0.3333, 0.3889], ["Ga", 0.8333, 0.6667, 0.3889], ["Ga", 0.8333, 0.1667, 0.3889], ["N", 0.1667, 0.6667, 0.3748], ["N", 0.3333, 1.0, 0.3748], ["N", 0.1667, 0.1667, 0.3748], ["N", 0.3333, 0.5, 0.3748], ["N", 0.5, 0.8333, 0.3748], ["N", 0.5, 0.3333, 0.3748], ["N", 0.6667, 0.6667, 0.3748], ["N", 0.8333, 1.0, 0.3748], ["N", 0.6667, 0.1667, 0.3748], ["N", 0.8333, 0.5, 0.3748], ["N", 0.0, 0.8333, 0.3748], ["N", 1.0, 0.3333, 0.3748], ["H", 0.3333, 1.0, 0.3523], ["H", 0.1667, 0.1667, 0.3523], ["H", 0.3333, 0.5, 0.3523], ["H", 0.5, 0.8333, 0.3523], ["H", 0.6667, 0.6667, 0.3523], ["H", 0.6667, 0.1667, 0.3523], ["H", 0.8333, 0.5, 0.3523], ["H", 0.0, 0.8333, 0.3523], ["H", 1.0, 0.3333, 0.3523], ["Ga", 0.9962, 0.5043, 0.0011], ["Ga", 0.1674, 0.8344, 0.0001], ["Ga", 0.9991, 0.9998, 0.0066], ["Ga", 0.1578, 0.3289, 0.998], ["Ga", 0.326, 0.661, 0.9994], ["Ga", 0.3329, 0.1654, 0.9989], ["Ga", 0.4931, 0.4942, 0.9988], ["Ga", 0.6605, 0.8319, 0.0002], ["Ga", 0.4992, 0.0004, 0.9989], ["Ga", 0.662, 0.3331, 0.0011], ["Ga", 0.8293, 0.6667, 0.998], ["Ga", 0.8324, 0.1705, 0.0014], ["N", 0.1639, 0.667, 0.0146], ["N", 0.3342, 0.0009, 0.014], ["N", 0.1661, 0.1672, 0.0141], ["N", 0.3263, 0.4936, 0.0133], ["N", 0.4931, 0.8303, 0.0136], ["N", 0.4956, 0.3309, 0.0146], ["N", 0.6615, 0.6655, 0.0129], ["N", 0.8313, 0.0007, 0.0141], ["N", 0.6642, 0.1659, 0.0146], ["N", 0.8284, 0.5022, 0.0148], ["N", 0.997, 0.8317, 0.0141], ["N", 0.9985, 0.3366, 0.0141], ["Ga", 0.1667, 0.6667, 0.0571], ["Ga", 0.3341, 0.0006, 0.0567], ["Ga", 0.1689, 0.1688, 0.0575], ["Ga", 0.3326, 0.4991, 0.0563], ["Ga", 0.4982, 0.8329, 0.0566], ["Ga", 0.4995, 0.3332, 0.057], ["Ga", 0.6659, 0.6658, 0.0562], ["Ga", 0.8317, 0.0, 0.0578], ["Ga", 0.6655, 0.1665, 0.0572], ["Ga", 0.8325, 0.5004, 0.0571], ["Ga", 0.9995, 0.8311, 0.0575], ["Ga", 0.0007, 0.3345, 0.057], ["N", 0.0, 0.5, 0.0712], ["N", 0.1667, 0.8333, 0.0712], ["N", 0.0, 0.0, 0.0712], ["N", 0.1667, 0.3333, 0.0712], ["N", 0.3333, 0.6667, 0.0712], ["N", 0.3333, 0.1667, 0.0712], ["N", 0.5, 0.5, 0.0712], ["N", 0.6667, 0.8333, 0.0712], ["N", 0.5, 0.0, 0.0712], ["N", 0.6667, 0.3333, 0.0712], ["N", 0.8333, 0.6667, 0.0712], ["N", 0.8333, 0.1667, 0.0712], ["Ga", 0.0, 0.5, 0.1143], ["Ga", 0.1667, 0.8333, 0.1143], ["Ga", 0.0, 0.0, 0.1143], ["Ga", 0.1667, 0.3333, 0.1143], ["Ga", 0.3333, 0.6667, 0.1143], ["Ga", 0.3333, 0.1667, 0.1143], ["Ga", 0.5, 0.5, 0.1143], ["Ga", 0.6667, 0.8333, 0.1143], ["Ga", 0.5, 0.0, 0.1143], ["Ga", 0.6667, 0.3333, 0.1143], ["Ga", 0.8333, 0.6667, 0.1143], ["Ga", 0.8333, 0.1667, 0.1143], ["N", 0.1667, 0.6667, 0.1284], ["N", 0.3333, 1.0, 0.1284], ["N", 0.1667, 0.1667, 0.1284], ["N", 0.3333, 0.5, 0.1284], ["N", 0.5, 0.8333, 0.1284], ["N", 0.5, 0.3333, 0.1284], ["N", 0.6667, 0.6667, 0.1284], ["N", 0.8333, 1.0, 0.1284], ["N", 0.6667, 0.1667, 0.1284], ["N", 0.8333, 0.5, 0.1284], ["N", 0.0, 0.8333, 0.1284], ["N", 1.0, 0.3333, 0.1284], ["Ga", 0.1667, 0.6667, 0.1715], ["Ga", 0.3333, 1.0, 0.1715], ["Ga", 0.1667, 0.1667, 0.1715], ["Ga", 0.3333, 0.5, 0.1715], ["Ga", 0.5, 0.8333, 0.1715], ["Ga", 0.5, 0.3333, 0.1715], ["Ga", 0.6667, 0.6667, 0.1715], ["Ga", 0.8333, 1.0, 0.1715], ["Ga", 0.6667, 0.1667, 0.1715], ["Ga", 0.8333, 0.5, 0.1715], ["Ga", 0.0, 0.8333, 0.1715], ["Ga", 1.0, 0.3333, 0.1715], ["N", 0.0, 0.5, 0.1856], ["N", 0.1667, 0.8333, 0.1856], ["N", 0.0, 0.0, 0.1856], ["N", 0.1667, 0.3333, 0.1856], ["N", 0.3333, 0.6667, 0.1856], ["N", 0.3333, 0.1667, 0.1856], ["N", 0.5, 0.5, 0.1856], ["N", 0.6667, 0.8333, 0.1856], ["N", 0.5, 0.0, 0.1856], ["N", 0.6667, 0.3333, 0.1856], ["N", 0.8333, 0.6667, 0.1856], ["N", 0.8333, 0.1667, 0.1856], ["Ga", 0.0, 0.5, 0.2286], ["Ga", 0.1667, 0.8333, 0.2286], ["Ga", 0.0, 0.0, 0.2286], ["Ga", 0.1667, 0.3333, 0.2286], ["Ga", 0.3333, 0.6667, 0.2286], ["Ga", 0.3333, 0.1667, 0.2286], ["Ga", 0.5, 0.5, 0.2286], ["Ga", 0.6667, 0.8333, 0.2286], ["Ga", 0.5, 0.0, 0.2286], ["Ga", 0.6667, 0.3333, 0.2286], ["Ga", 0.8333, 0.6667, 0.2286], ["Ga", 0.8333, 0.1667, 0.2286], ["N", 0.1667, 0.6667, 0.2427], ["N", 0.3333, 1.0, 0.2427], ["N", 0.1667, 0.1667, 0.2427], ["N", 0.3333, 0.5, 0.2427], ["N", 0.5, 0.8333, 0.2427], ["N", 0.5, 0.3333, 0.2427], ["N", 0.6667, 0.6667, 0.2427], ["N", 0.8333, 1.0, 0.2427], ["N", 0.6667, 0.1667, 0.2427], ["N", 0.8333, 0.5, 0.2427], ["N", 0.0, 0.8333, 0.2427], ["N", 1.0, 0.3333, 0.2427], ["H", 0.3333, 1.0, 0.2652], ["H", 0.1667, 0.1667, 0.2652], ["H", 0.3333, 0.5, 0.2652], ["H", 0.5, 0.8333, 0.2652], ["H", 0.6667, 0.6667, 0.2652], ["H", 0.6667, 0.1667, 0.2652], ["H", 0.8333, 0.5, 0.2652], ["H", 0.0, 0.8333, 0.2652], ["H", 1.0, 0.3333, 0.2652], ["O", 0.4806, 0.4691, 0.9591], ["Ti", 0.2523, 0.5877, 0.9224], ["O", 0.0045, 0.6604, 0.7019], ["O", 0.8515, 0.8267, 0.6967], ["O", 0.702, 0.5108, 0.7054], ["O", 0.0333, 0.1729, 0.8205], ["O", 0.9703, 0.5095, 0.961], ["O", 0.8264, 0.1823, 0.9606], ["O", 0.1455, 0.745, 0.8234], ["O", 0.7711, 0.5271, 0.852], ["O", 0.5429, 0.5056, 0.6583], ["O", 0.6598, 0.696, 0.8403], ["Y", 0.261, 0.9845, 0.8152], ["Ti", 0.9832, 0.2342, 0.9264], ["Y", 0.0098, 0.7, 0.9287], ["O", 0.0694, 0.9081, 0.9111], ["O", 0.8313, 0.0261, 0.9164], ["O", 0.8105, 0.4909, 0.9134], ["Ti", 0.0829, 0.4768, 0.7521], ["Ti", 0.3798, 0.8296, 0.7599], ["O", 0.5316, 0.178, 0.7656], ["Ti", 0.2226, 0.7534, 0.8707], ["O", 0.4443, 0.1646, 0.8336], ["Y", 0.3067, 0.3085, 0.9294], ["O", 0.5157, 0.0148, 0.9578], ["O", 0.2454, 0.7596, 0.9118], ["Ti", 0.7226, 0.8919, 0.8845], ["Y", 0.8656, 0.2321, 0.8095], ["Ti", 0.0334, 0.851, 0.6801], ["O", 0.5487, 0.206, 0.7052], ["Y", 0.6647, 0.6346, 0.7451], ["O", 0.9707, 0.4526, 0.8354], ["Ti", 0.6843, 0.5766, 0.8148], ["O", 0.1317, 0.0134, 0.8478], ["O", 0.3608, 0.9263, 0.8584], ["O", 0.5152, 0.4049, 0.8934], ["O", 0.583, 0.8602, 0.854], ["O", 0.3648, 0.5251, 0.9104], ["O", 0.3224, 0.1927, 0.7847], ["Y", 0.5083, 0.8404, 0.6904], ["O", 0.6477, 0.8023, 0.6561], ["O", 0.1597, 0.8095, 0.6598], ["O", 0.8335, 0.6811, 0.9578], ["O", 0.083, 0.4305, 0.9183], ["Ti", 0.8548, 0.5124, 0.683], ["O", 0.1164, 0.2723, 0.9587], ["O", 0.3996, 0.3233, 0.7157], ["O", 0.4446, 0.8068, 0.7964], ["O", 0.946, 0.107, 0.724], ["O", 0.5262, 0.4168, 0.8259], ["Ti", 0.6662, 0.1784, 0.6772], ["Ti", 0.9659, 0.9901, 0.8231], ["O", 0.6653, 0.3371, 0.9606], ["Ti", 0.9316, 0.9256, 0.7297], ["O", 0.5694, 0.6803, 0.7065], ["O", 0.0304, 0.6799, 0.8764], ["Ti", 0.8192, 0.3736, 0.9406], ["Ti", 0.5562, 0.0252, 0.8679], ["O", 0.7277, 0.1387, 0.8513], ["O", 0.8462, 0.666, 0.6573], ["O", 0.8315, 0.3508, 0.7022], ["Y", 0.4532, 0.5524, 0.8649], ["Y", 0.718, 0.3406, 0.7443], ["O", 0.3783, 0.2091, 0.6584], ["Ti", 0.675, 0.6754, 0.6767], ["O", 0.7084, 0.3024, 0.8107], ["Ti", 0.1742, 0.6583, 0.6858], ["O", 0.6226, 0.6781, 0.7888], ["Ti", 0.6121, 0.8059, 0.8142], ["Ti", 0.6785, 0.0111, 0.9403], ["O", 0.5841, 0.953, 0.9033], ["Ti", 0.0812, 0.032, 0.8857], ["Y", 0.3306, 0.9971, 0.9318], ["O", 0.8886, 0.7549, 0.7481], ["O", 0.1105, 0.3914, 0.7847], ["Y", 0.22, 0.5931, 0.8139], ["O", 0.0936, 0.1947, 0.9032], ["O", 0.5409, 0.9134, 0.7404], ["O", 0.1466, 0.3149, 0.6575], ["O", 0.0057, 0.5093, 0.6589], ["O", 0.6821, 0.3462, 0.6573], ["O", 0.6413, 0.4572, 0.7743], ["O", 0.1124, 0.9593, 0.7156], ["Ti", 0.9494, 0.6075, 0.8391], ["O", 0.2952, 0.1338, 0.8978], ["O", 0.1705, 0.8413, 0.9606], ["Y", 0.7657, 0.341, 0.8716], ["O", 0.8964, 0.951, 0.8655], ["O", 0.8024, 0.1949, 0.7623], ["O", 0.702, 0.0609, 0.7017], ["O", 0.3234, 0.1561, 0.9588], ["O", 0.3205, 0.683, 0.6602], ["O", 0.3687, 0.5357, 0.8204], ["Y", 0.0394, 0.7371, 0.771], ["Y", 0.9977, 0.2791, 0.6876], ["O", 0.2086, 0.6511, 0.7657], ["O", 0.0476, 0.9397, 0.7946], ["O", 0.6587, 0.7254, 0.8996], ["O", 0.8273, 0.2588, 0.9106], ["O", 0.1252, 0.4855, 0.7126], ["O", 0.2704, 0.6257, 0.8643], ["O", 0.3023, 0.312, 0.8575], ["O", 0.5538, 0.176, 0.8858], ["O", 0.3004, 0.7715, 0.7132], ["O", 0.7817, 0.9615, 0.8093], ["Ti", 0.4199, 0.2496, 0.8689], ["O", 0.2914, 0.6241, 0.9602], ["Y", 0.6516, 0.5604, 0.9285], ["Y", 0.3446, 0.1289, 0.7395], ["Ti", 0.4983, 0.3341, 0.6841], ["O", 0.2799, 0.9191, 0.7671], ["O", 0.9384, 0.5006, 0.7598], ["O", 0.8252, 0.1967, 0.6552], ["Y", 0.2589, 0.3155, 0.8101], ["Ti", 0.7564, 0.044, 0.7389], ["O", 0.038, 0.9756, 0.6555], ["Ti", 0.5444, 0.2798, 0.7995], ["O", 0.8802, 0.6581, 0.8062], ["O", 0.5294, 0.0173, 0.6582], ["O", 0.6611, 0.8687, 0.9608], ["O", 0.7603, 0.8864, 0.7484]]}, "definitions": "The barrier for holes is the channel's valence edge less the insulator's, and that for electrons is the insulator's conduction edge less the channel's. By our own rule, the glass's valence edge passes over one filled level for every 20 anions, which in oxides usually puts it 0.2 to 0.7 eV under the highest, and with nitrogen can put it further. Its conduction edge passes over up to as many empty levels that are spread over fewer than ten atoms.", "run_times": ["r²SCAN and HSE06 on the channel's crystal (4 atoms): 11 s on 16 vCPUs (Intel Xeon).", "melt, quench and vibrations of the glass with PET-MAD, 6 runs (98 atoms): 1,936 to 2,183 s each on 4 vCPUs (AMD EPYC).", "r²SCAN relaxation of the glass in the DFT code, 6 runs (98 atoms): 217 to 572 s each on 16 vCPUs (AMD EPYC, Intel Xeon).", "levels of the glass in the DFT code, once with HSE06 and twice with dielectric-dependent PBE0, 6 runs (98 atoms): 278 to 451 s each on 16 vCPUs (AMD EPYC).", "melt and quench of the insulator on the channel with PET-MAD, 10 runs (289 atoms): 900 to 3,690 s each on 16 vCPUs (AMD EPYC, Intel Xeon).", "r²SCAN relaxation of the stack in the DFT code, 10 runs (379 atoms): 328 to 873 s each on 16 vCPUs (AMD EPYC, Intel Xeon)."]}